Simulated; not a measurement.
{"formula": "BaSrPdSi3", "space_group": "Fmmm", "property": "electric field gradients and quadrupole couplings", "method": {"name": "r²SCAN", "program": "our DFT code", "known_error": "In our tests on 74 crystals, 83 quadrupole couplings of various elements lay typically 10% from the measured ones, and within 25% four times in five, though small ones can be far off."}, "notes": ["The gradients are for atoms at rest. Vzz is the tensor's principal value of largest size. A coupling is the size of eQVzz/h, for the isotope's tabulated quadrupole moment Q (Stone, IAEA, INDC(NDS)-0833, 2021). A site's number counts its element's sites in the structure's order.", "The gradient at Pd is what is left of large parts that cancel. In our repeats of gradients over 0.3 × 10²¹ V/m² that passed our other checks, our DFT code's and VASP's sizes differed by over a quarter at 3 of 36 sites of Pd and 12 of 55 of Pt."], "caution": "Some of these results are doubtful; see the notes after them.", "values": {"sites": {"Ba": {"Vzz_1e21_V_per_m2": -8.91, "asymmetry": 0.08, "Vzz_axis": "along b", "isotope": "137Ba", "quadrupole_coupling_size_MHz": 50.8, "highest_NQR_line_MHz": 25.4}, "Sr": {"Vzz_1e21_V_per_m2": -3.19, "asymmetry": 0.02, "isotope": "87Sr", "quadrupole_coupling_size_MHz": 23.5, "highest_NQR_line_MHz": 3.92}, "Pd": {"Vzz_1e21_V_per_m2": 16.6, "asymmetry": 0.06, "isotope": "105Pd", "quadrupole_coupling_size_MHz": 266, "highest_NQR_line_MHz": 79.6}, "Si1": {"Vzz_1e21_V_per_m2": 1.43, "asymmetry": 0.92}, "Si2": {"Vzz_1e21_V_per_m2": -2.2, "asymmetry": 0.38}}}, "structure": {"cell": {"a": 8.372, "b": 9.574, "c": 14.632}, "sites": [["Ba", "8f", 0.25, 0.25, 0.25], ["Sr", "8h", 0, 0.2469, 0], ["Pd", "8i", 0, 0, 0.1654], ["Si", "8i", 0, 0, 0.3367], ["Si", "16n", 0.2482, 0, 0.4195]], "relaxed_in": "r²SCAN", "starting_structure": "a calculated one from the Open Quantum Materials Database"}, "ground_state": {"method": "r²SCAN", "program": "our DFT code", "energy_above_hull_meV_per_atom": 14, "magnetic_order": "none"}, "notes_on_the_results": {"notes": ["At Sr, Pd, Si1 and Si2, a coarser mesh of k-points may change the gradient by up to a quarter, or by 0.04 × 10²¹ V/m² where it is small.", "Where the asymmetry is near 1, Vzz's sign and axis say little."]}, "run_times": {"this_property": ["Our DFT code, r²SCAN single point with electric field gradients (12 atoms, 720 k-points): 15 s on 16 vCPUs (AMD EPYC).", "Our DFT code, r²SCAN single point with electric field gradients (12 atoms, 288 k-points): 25 s on 4 vCPUs (AMD EPYC).", "Together these used 5.7 vCPU-minutes."]}}